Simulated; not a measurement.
{"formula": "CuP2O6", "space_group": "C2/c", "property": "altermagnetism and spin splitting", "method": {"name": "r²SCAN", "program": "dft", "known_error": "Its classing of a given order agreed with a second analysis for all 137 antiferromagnets in our tests, and r²SCAN overstated the largest splitting by 40% in the one metal that we set against photoemission (Yang et al., arXiv:2405.12575)."}, "notes": ["These values belong to the calculated collinear order, which may well not be the real one, and another order would have others.", "A mean splitting is over a k-mesh with points where symmetry allows no splitting, which in our tests made it typically 5% too low, and can hide most of a small one.", "The remaining notes are on the crystal's structure and ground state.", "r²SCAN can choose the wrong magnetic order, or give one to a crystal that really has none."], "caution": "The crystal's structure or ground state is in some doubt; see the notes after the results.", "values": {"is_altermagnet": true, "largest_spin_moment_within_a_sphere_μB": 0.76, "wave_type": "d", "mean_splitting_in_the_top_1_eV_of_filled_states_eV": 0.023, "mean_splitting_in_the_bottom_1_eV_of_empty_states_eV": 0.003, "largest_splitting_in_those_filled_states_eV": 0.14, "is_clearly_below_other_sorts_of_order": false, "best_other_order_less_best_altermagnet_meV_per_magnetic_atom": null}, "structure": {"cell": {"a": 12.777, "b": 8.054, "c": 9.526, "beta": 118.61}, "sites": [["Cu", "4c", 0.25, 0.25, 0], ["Cu", "4e", 0, 0.5544, 0.25], ["P", "8f", 0.0113, 0.2432, 0.4769], ["P", "8f", 0.1865, 0.0052, 0.1959], ["O", "8f", 0.0364, 0.2674, 0.9078], ["O", "8f", 0.0451, 0.3882, 0.4127], ["O", "8f", 0.0823, 0.1329, 0.1685], ["O", "8f", 0.125, 0.1245, 0.5528], ["O", "8f", 0.2196, 0.4078, 0.8284], ["O", "8f", 0.2263, 0.0705, 0.8542]], "relaxed_in": "r²SCAN", "starting_structure": "a measured one from the Crystallography Open Database"}, "ground_state": {"method": "r²SCAN", "program": "dft", "energy_above_hull_meV_per_atom": 0, "magnetic_order": "antiferromagnetic", "kind_of_order_is_decided_in_this_method": false}, "notes_on_the_results": {"notes": ["In the calculated order, spins are opposed in half of the Cu1–Cu2 pairs at 3.33 Å. An element's sites are numbered as they come in the structure. The real crystal's pattern can be another.", "It is an altermagnet, of d-wave type. No translation or inversion takes one spin's atoms to the other's, but a glide reflection does. So the two spins' bands are split, with a sign that changes across two surfaces through Γ. Of the orders that were searched, the best that isn't an altermagnet came out no higher than it. That compares the best order of each sort on the structure and k-points of the search's rougher runs, and so leaves out what each gains by relaxing. Some planes of its magnetic atoms lie 4.6 Å apart, and with the spins reversed in every other period across those it would be no altermagnet. With no atom moved, that order lies 4.5 meV per Cu higher.", "The splittings leave out spin–orbit coupling, and are between each band and the same band of the other spin at its k-point. The largest splitting found in the top 1 eV of the filled states is 0.14 eV, between −0.88 and −0.74 eV from the valence top, at a point near k = (0.25, 0.33, −0.25). Bands are paired in order of energy, which understates a splitting where they cross. Here k is in the reciprocal axes of the conventional cell.", "The remaining notes are on the crystal's structure and ground state.", "The magnetic order is undecided, since the lowest states are too close to rank with confidence.", "The gap depends on the order: in r²SCAN and on the same k-points, another state, with a net moment of 0.5 μB per formula unit, has a gap that is 0.06 eV narrower.", "Without a U, the gap in r²SCAN of a compound with moments on an open d shell can be several times too narrow."]}, "run_times": {"this_property": ["r²SCAN single point, 2 runs (spin-polarised): 21 s (36 atoms, 24 k-points) and 24 s (72 atoms, 12 k-points) on 16 vCPUs (AMD EPYC)."]}}